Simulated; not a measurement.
{"formula": "Rb2Cl13", "space_group": "P-1", "property": "relaxed structure and formation energy", "method": {"name": "r²SCAN+rVV10", "program": "dft"}, "notes": ["DFT took every step of the relaxation. No distortion of lower symmetry was looked for, except any that an order of spins or orbitals brings, so the crystal may be unstable against one.", "The hull is built from a list of measured and predicted phases of these elements, in the same method. Most of those were relaxed by a learned potential and then loosely by DFT, which in a few left the potential's cell as it was.", "The states at the Fermi level are averaged over about 0.1 eV.", "A label such as Cl1 counts that element's sites, in the structure's order.", "The formation energy is relative to bcc Rb and Cl₂ molecules.", "DFT overbinds the Cl₃⁻ ion. In our test of the free ion, Cl⁻ and Cl₂ bind by 1.07 eV in CCSD(T), but by 1.50 in r²SCAN and 1.29 in HSE06. So a crystal that holds it can seem more stable than it is, by about that difference for each ion. In our tests on three salts of Br₃⁻ and I₃⁻, which are measured from the solid halogens, r²SCAN and HSE06 differed by under 0.1 eV, against 0.6 to 0.7 for those of F₃⁻."], "caution": "Some of these results are doubtful; see the notes after them.", "structure": {"cell": {"a": 6.944, "b": 7.221, "c": 9.905, "alpha": 101.01, "beta": 97.65, "gamma": 108.07}, "sites": [["Rb", "2i", 0.306, 0.0573, 0.7562], ["Cl", "1a", 0, 0, 0], ["Cl", "2i", 0.0179, 0.2675, 0.5282], ["Cl", "2i", 0.1371, 0.8404, 0.146], ["Cl", "2i", 0.3306, 0.7401, 0.4653], ["Cl", "2i", 0.3222, 0.6929, 0.9513], ["Cl", "2i", 0.3316, 0.2523, 0.4841], ["Cl", "2i", 0.4765, 0.5951, 0.8032]], "relaxed_in": "r²SCAN+rVV10", "before_relaxation": {"source": "a calculated one from the Alexandria database", "space_group": "P-1", "cell": {"a": 7.081, "b": 8.748, "c": 10.282, "alpha": 102.82, "beta": 103.55, "gamma": 102.98}, "sites": [["Rb", "2i", 0.2537, 0.1306, 0.763], ["Cl", "1a", 0, 0, 0], ["Cl", "2i", 0.0525, 0.2291, 0.4663], ["Cl", "2i", 0.172, 0.863, 0.1299], ["Cl", "2i", 0.2825, 0.7848, 0.5027], ["Cl", "2i", 0.3167, 0.691, 0.9434], ["Cl", "2i", 0.4253, 0.2627, 0.5017], ["Cl", "2i", 0.4377, 0.5637, 0.8052]]}}, "values": {"formation_energy_eV_per_atom": -0.7, "energy_above_hull_meV_per_atom": 90, "cohesive_energy_eV_per_atom": 1.95, "band_gap_eV": 0.0, "states_at_fermi_level_per_eV_per_atom": 0.07, "unenhanced_sommerfeld_coefficient_mJ_per_K2_per_mol_of_atoms": 0.17, "density_g_per_cm3": 2.31, "volume_Å3_per_atom": 30.24, "magnetic_order": "none", "dimensions_of_bonding": 3, "is_polar": false, "nearest_neighbours_Å": {"Cl–Cl": 2.07, "Rb–Cl": 3.27}, "neighbours": {"Rb": "12 Cl at 3.27 to 3.96 Å [3 more Cl at 4.39 to 4.48 Å]", "Cl1, Cl2 and Cl4": "2 Cl at 2.30 to 2.41 Å (166 to 180° apart) and 2 Rb at 3.32 to 3.71 Å", "Cl3": "2 Cl at 2.30 and 2.69 Å (93° apart) and 2 Rb at 3.59 and 3.66 Å", "Cl5": "2 Cl at 2.07 and 2.69 Å (177° apart) and 2 Rb at 3.38 and 3.57 Å", "Cl6": "2 Cl at 2.31 Å (157° apart) and 1 Rb at 3.27 Å", "Cl7": "1 Cl at 2.07 Å and 2 Rb at 3.61 and 3.96 Å"}, "lowest_mixture_of_other_formulas": [{"formula": "RbCl3", "space_group": "Pnma", "share_of_atoms": 0.533, "formation_energy_eV_per_atom": -1.3, "structure_is_by_analogy": true}, {"formula": "Cl2", "space_group": "Cmce", "share_of_atoms": 0.467, "formation_energy_eV_per_atom": -0.207, "structure_is_from": "the Materials Project"}], "energy_above_that_mixture_meV_per_atom": 90, "lower_form_from_a_second_start": {"space_group": "P-1", "cell": {"a": 7.006, "b": 7.214, "c": 10.066, "alpha": 103.19, "beta": 109.23, "gamma": 99.34}, "sites": [["Rb", "2i", 0.1698, 0.1862, 0.7658], ["Cl", "1a", 0, 0, 0], ["Cl", "2i", -0.1845, 0.2269, 0.4612], ["Cl", "2i", 0.2375, 0.857, 0.1299], ["Cl", "2i", 0.4947, 0.7565, 0.504], ["Cl", "2i", 0.3975, 0.7012, 0.931], ["Cl", "2i", 0.1705, 0.2512, 0.4449], ["Cl", "2i", 0.5395, 0.5744, 0.7968]]}}, "notes_on_the_results": {"notes": ["The crystal's relaxation moved far from the starting structure.", "Started from a learned potential's guess instead, DFT relaxes the crystal into another form, with space group P-1 and 30.12 Å³ per atom, which is 4 meV per atom lower.", "Neighbours in that form: Rb has 11 Cl (9 at 3.34 to 3.55 and 2 at 4.00 to 4.02 Å) [1 more Cl at 4.18 Å]. Cl1 and Cl2 have 2 Cl at 2.30 to 2.53 Å (173 to 180° apart) and 2 Rb at 3.36 to 3.40 Å. Cl3 has 2 Cl at 2.30 and 2.72 Å (103° apart) and 2 Rb at 3.34 and 4.02 Å. Cl4 has 2 Cl at 2.24 and 2.33 Å (160° apart). Cl5 and Cl6 have 2 Cl (1 at 2.07 to 2.24 and 1 at 2.53 to 2.72 Å) (162 to 174° apart) and 2 Rb at 3.34 to 3.55 Å. Cl7 has 1 Cl at 2.07 Å and 1 Rb at 3.37 Å.", "The other values and the later notes are of the crystal, and not of that form.", "Another structure of this formula, one from Alexandria in space group P-1 too, lies 2 meV per atom below the crystal, which counts as a tie, and has nearly the same volume.", "No moments survive from a start with parallel spins.", "In our runs, under 1% of the halogen-rich crystals that began from a measured structure were metals without moments. So the real crystal may distort, split its valences or take moments, and have a gap, though HSE06 seldom opened one in such a metal's own structure."], "on_the_method": {"known_error": "On compounds with a large volume per atom in our tests, it missed measured formation enthalpies by 0.06 eV per atom and volumes by 1.7% on average. Its competing phases and elements may have used any of our builds. Put on one zero, their energies agreed within 0.13 meV per atom in nine of ten, but about one magnetic run in fifty ended in another state."}}, "run_times": {"relaxation_and_ground_state": ["The learned potential PET-MAD, first guess at the structure, which DFT may not use (15 atoms): 18 s on 4 vCPUs (AMD EPYC).", "r²SCAN+rVV10 single point, 2 runs (15 atoms, spin-polarised): 21 s (20 k-points) and 32 s (24 k-points) on 4 vCPUs (Intel Xeon 6975P-C).", "r²SCAN+rVV10 single point, 9 runs (15 atoms): from 8 s (72 k-points, spin-polarised, light settings) to 68 s (216 k-points, spin-polarised) on 16 vCPUs, summing to 4.2 min.", "r²SCAN+rVV10 relaxation, 5 runs (15 atoms): from 15 s (48 k-points, 2 steps) to 2.3 min (96 k-points, spin-polarised, 24 steps) on 16 vCPUs (Intel Xeon), summing to 4.9 min.", "r²SCAN+rVV10 relaxation, 2 runs (15 atoms, spin-polarised): 8 s (36 k-points, 18 steps) and 12 s (96 k-points, 22 steps) on one H100 GPU.", "r²SCAN+rVV10 single point with band energies (15 atoms, 120 k-points, bands at 274 k-points): 3 s on one H100 GPU.", "Together these used 2.5 vCPU-hours and 23 s of an H100."]}}